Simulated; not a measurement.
{"formula": "CsNiBr3", "space_group": "P6_3/mmc", "property": "magnetic ordering temperature, exchange couplings and magnons", "method": {"name": "r²SCAN+U+rVV10 (U = 2.4 eV on Ni) fit to collinear orders' energies, with a classical Monte Carlo", "program": "The DFT code and UppASD 6.0.2", "known_error": "On oxides and fluorides with a U it was mostly too low, and came within a quarter of the measured ordering temperature for 7 of 9 in our first test but only 1 of 11 in a second, where it gave 0.1 to 2 times the measured one, and it was far too high for a ferromagnetic iodide."}, "notes": ["These values belong to the calculated collinear order, which may well not be the real one, and another order would have others.", "The couplings are from the energies of collinear orders, with the relaxed crystal held. 10 runs were made, in cells of up to 20 atoms. The k-meshes have 18 to 36 points.", "The Curie–Weiss temperature is much rougher than an ordering temperature, and can have the wrong sign where couplings compete.", "A coupling's neighbours are the number of such pairs that an atom of its first site has, on average.", "With the same couplings, quantum spins S would have mean-field and Curie–Weiss temperatures (S + 1)/S times as large as these classical ones.", "With a U the couplings and magnons may still be too strong. Classical spins order too low, which can hide that in the temperature.", "The remaining notes are on the crystal's structure and ground state.", "In our tests on five chlorides and bromides, the gap in r²SCAN with a U was up to 1.5 eV too narrow.", "r²SCAN+U+rVV10 can choose the wrong magnetic order, or give one to a crystal that really has none."], "caution": "Some of these results are doubtful; see the notes after them.", "structure": {"cell": {"a": 7.453, "c": 6.225}, "sites": [["Cs", "2c", "1/3", "2/3", 0.25], ["Ni", "2a", 0, 0, 0], ["Br", "6h", 0.842, 0.684, 0.25]], "relaxed_in": "r²SCAN+U+rVV10 (U = 2.4 eV on Ni)", "starting_structure": "a measured one from the Crystallography Open Database"}, "values": {"neel_temperature_K": null, "mean_field_temperature_K": null, "curie_weiss_temperature_K": -30, "model_keeps_the_order": null, "magnon_bandwidth_meV": null, "mean_spins_with_what_they_induce_μB": {"Ni": 2.0}, "chief_couplings": [{"pair": "Ni–Ni", "distance_Å": 3.11, "neighbours": 2, "spins": "opposed", "J_meV": -2.37}, {"pair": "Ni–Ni", "distance_Å": 7.45, "neighbours": 6, "spins": "67% opposed", "J_meV": -0.5}]}, "measured": ["The measured magnetic order is antiferromagnetic (quoted by Gubbens et al., 2006).", "A real order can be non-collinear, or repeat over a longer distance than any of the few arrangements that are calculated.", "Measured: Curie-Weiss temperature -85 K."], "ground_state": {"method": "r²SCAN+U+rVV10", "program": "dft", "energy_above_hull_meV_per_atom": 0, "magnetic_order": "antiferromagnetic"}, "notes_on_the_results": {"notes": ["They are fitted to E = −Σ J e·e over pairs of unit vectors, so a positive J favours parallel spins. There are 3 couplings, out to 7.5 Å, which take in those of longer bonds. Of the couplings, 1 is too small to tell from none, and taken as none. The fit misses the energies by 0.27 meV per spin, where those energies span 6.7 meV per spin. So large a misfit could hide weak couplings that matter, so the results are rough.", "All of one atom's couplings add up to: Ni +5.74 meV. In such a sum each counts as positive where it favours this order. In the model, parallel spins lie 6.7 meV per spin above this order, with the structure held.", "Cooled in UppASD, the model ends in a spiral or canted state, 0.25 meV per spin below this order. That gain is 8.0% of the cooled state's energy. In that state the Ni–Ni pairs at 7.45 Å that are parallel in this order have a mean cosine of −0.50, and the Ni–Ni pairs at 7.45 Å that are opposed in this order have a mean cosine of −0.50. The gain is under twice what the fit misses its own energies by, so it doesn't show which state is really lower.", "In a classical Monte Carlo (UppASD) the cooled state orders at 11 K, against 24 K in mean field. Since that state isn't the collinear order that was calculated, neither of its temperatures is given as a value."]}, "run_times": {"this_property": ["r²SCAN+U+rVV10 single point, 8 runs (spin-polarised): from 13 s (10 atoms, 36 k-points) to 28 s (20 atoms, 18 k-points) on 4 vCPUs (AMD EPYC), summing to 3.0 min.", "r²SCAN+U+rVV10 single point, 2 runs (20 atoms, 3×3×3 k-mesh, spin-polarised): 10 to 12 s each on 16 vCPUs (AMD EPYC).", "UppASD, classical Heisenberg Monte Carlo temperature scan with the model's ground state (4 spins and 16 couplings per cell, supercells of some thousands of spins): 33 s on 16 vCPUs (AMD EPYC).", "Together these used 27 vCPU-minutes."]}}